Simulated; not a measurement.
{"formula": "LiUN2", "space_group": "I4_1/amd", "property": "electronic permittivity and Born charges", "method": {"name": "HSE06 perturbation theory, with the ions held, on the structure from r²SCAN, in its magnetic order", "program": "dft", "known_error": "In our tests of HSE06 on 15 magnetic insulators, beside four in which it gave no value or didn't finish, the electronic permittivity was typically 6% from the measured one, and no crystal's mean error was much over 10%, except in two compounds of Eu, whose values were 20 and 51% too high."}, "notes": ["The indices and the reflectance, at normal incidence, hold well below the gap and above the vibrations, and the polarisability is by Clausius and Mossotti's relation. A single permittivity is a mean over directions, and the single index and the reflectance follow from the mean electronic permittivity. The principal indices are listed lowest first, and the birefringence is their spread.", "Tensors have x along a and y in the plane of a and b, and a Born tensor is that of the atom at its site's listed position, with a row for each direction of the field.", "The structure's stability wasn't tested in HSE06.", "The remaining notes are on the crystal's structure and ground state.", "A partly filled 5f shell has several states in r²SCAN, and a calculation can end in one that is up to 0.1 eV per atom above the lowest, with another gap and another ranking of the magnetic orders. In our tests against measurement, r²SCAN bound U₂N₃ too strongly, by 0.12 to 0.15 eV per atom, though it had UN's formation energy right.", "The ground state's moments on uranium are the spins alone, without the orbital moments that spin–orbit coupling brings. The real moments on uranium, and their order, may be quite different, or they may vanish.", "r²SCAN puts the filled 5f levels of uranium too high and the empty ones too low, so the real gap may be much wider than r²SCAN's.", "With spin–orbit coupling a gap in r²SCAN is usually too narrow, so it needn't be nearer the real one than the gap without.", "r²SCAN can choose the wrong magnetic order, or give one to a crystal that really has none."], "caution": "Some of these results are doubtful; see the notes after them.", "values": {"electronic_permittivity": 7.62, "refractive_index": 2.76, "principal_refractive_indices": [2.752, 2.752, 2.781], "birefringence": 0.029, "reflectance_below_the_gap": 0.219, "electronic_polarisability_Å3_per_formula_unit": 8.78, "electronic_permittivity_tensor": [[7.57, 0, 0], [0, 7.57, 0], [0, 0, 7.73]], "born_charges_e": [{"site": "Li", "mean": 1.0, "tensor": [[1.03, 0, 0], [0, 1.03, 0], [0, 0, 0.94]]}, {"site": "U", "mean": 6.57, "tensor": [[6.41, 0, 0], [0, 6.41, 0], [0, 0, 6.9]]}, {"site": "N", "mean": -3.79, "tensor": [[-6.04, 0, 0], [0, -1.4, 0], [0, 0, -3.92]]}]}, "structure": {"origin_choice": 2, "cell": {"a": 4.39, "c": 11.083}, "sites": [["Li", "4a", 0, 0.75, 0.125], ["U", "4b", 0, 0.25, 0.375], ["N", "8e", 0, 0.25, 0.167]], "relaxed_in": "r²SCAN", "starting_structure": "a measured one from the Crystallography Open Database"}, "ground_state": {"method": "r²SCAN", "program": "dft", "energy_above_hull_meV_per_atom": 0, "magnetic_order": "antiferromagnetic"}, "notes_on_the_results": {"notes": ["Where the gap without exact exchange is narrow or closed, as it is here, HSE06's electronic permittivity can be far off.", "Spin–orbit coupling more than halves the gap in r²SCAN, so these values, which leave it out, may be far off."]}, "run_times": {"this_property": ["HSE06 single point (8 atoms, 75 k-points, spin-polarised): 48 s on 16 vCPUs (AMD EPYC).", "HSE06 DFPT permittivity and Born charges with their ground state (8 atoms, 75 k-points, spin-polarised): 10 min on 16 vCPUs (AMD EPYC).", "Together these used 2.9 vCPU-hours."]}}